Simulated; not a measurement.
{"formula": "Gd2TiO5", "space_group": "P2_1/c", "property": "relaxed structure and formation energy", "method": {"name": "r²SCAN", "program": "dft", "known_error": "On oxides and halides in our tests, it missed measured formation enthalpies by 0.07 eV per atom and volumes by 1% on average. Its competing phases and elements may have used any of our builds. Put on one zero, their energies agreed within 0.13 meV per atom in nine of ten, but about one magnetic run in fifty ended in another state."}, "notes": ["A learned potential took the relaxation's first steps, and DFT finished it. No distortion of lower symmetry was looked for, except any that an order of spins or orbitals brings, so the crystal may be unstable against one.", "The hull is built from a list of measured and predicted phases of these elements, in the same method. Most of those were relaxed by a learned potential and then loosely by DFT, which in a few left the potential's cell as it was.", "In our tests the cohesive energies of 22 transition metals missed by 0.4 eV per atom on average, and a compound carries its elements' errors in proportion.", "A label such as Gd1 counts that element's sites, in the structure's order.", "The formation energy is relative to ferromagnetic hcp Gd, ω-Ti (lower in r²SCAN than its usual form) and O₂ molecules.", "The relaxed crystal is itself among the listed phases, one from the Materials Project.", "In a wide-gap oxide of Ti, V, Nb, Ta, Mo or W, the gap in r²SCAN is typically 0 to 15% below the measured edge of absorption, by our tests.", "r²SCAN can choose the wrong magnetic order, or give one to a crystal that really has none."], "caution": "Some of these results are doubtful; see the notes after them.", "values": {"formation_energy_eV_per_atom": -3.617, "energy_above_hull_meV_per_atom": 48, "cohesive_energy_eV_per_atom": 6.98, "band_gap_eV": 4.37, "gap_is_direct": false, "least_direct_gap_eV": 4.42, "density_g_per_cm3": 6.39, "volume_Å3_per_atom": 14.38, "magnetic_order": "antiferromagnetic", "kind_of_order_is_decided_in_this_method": false, "net_moment_μB_per_formula_unit": 0.0, "dimensions_of_bonding": 3, "is_polar": false, "nearest_neighbours_Å": {"Ti–O": 1.78, "Gd–O": 2.27}, "neighbours": {"Gd1": "7 O at 2.27 to 2.65 Å", "Gd2": "7 O at 2.28 to 2.48 Å", "Ti": "4 O at 1.78 to 1.85 Å [TiO₄, with angles of 93 to 126°]", "O1": "4 Gd at 2.27 to 2.36 Å", "O2 and O3": "1 Ti at 1.84 to 1.85 Å and 3 Gd at 2.32 to 2.65 Å", "O4 and O5": "1 Ti at 1.78 to 1.82 Å and 2 Gd at 2.28 to 2.37 Å"}, "shortest_distances_of_other_pairs_Å": {"Gd–Ti": 3.27, "Gd–Gd": 3.5}, "lowest_mixture_of_other_formulas": [{"formula": "Gd2Ti2O7", "space_group": "Fd-3m", "share_of_atoms": 0.688, "formation_energy_eV_per_atom": -3.59, "structure_is_from": "the Materials Project"}, {"formula": "Gd2O3", "space_group": "Ia-3", "share_of_atoms": 0.312, "formation_energy_eV_per_atom": -3.722, "structure_is_from": "the Materials Project"}], "energy_above_that_mixture_meV_per_atom": 15}, "structure": {"cell": {"a": 9.495, "b": 7.067, "c": 6.916, "beta": 97.53}, "sites": [["Gd", "4e", 0.0316, 0.1194, 0.228], ["Gd", "4e", 0.3489, 0.1442, 0.9716], ["Ti", "4e", 0.2992, 0.6027, 0.9733], ["O", "4e", 0.1035, 0.1198, 0.9134], ["O", "4e", 0.107, 0.6439, 0.9638], ["O", "4e", 0.2803, 0.0711, 0.2722], ["O", "4e", 0.3604, 0.0697, 0.653], ["O", "4e", 0.4042, 0.6815, 0.4821]], "relaxed_in": "r²SCAN", "before_relaxation": {"source": "a calculated one from the Alexandria database", "space_group": "P2_1/c", "cell": {"a": 9.598, "b": 7.083, "c": 7.012, "beta": 97.71}, "sites": [["Gd", "4e", 0.0339, 0.119, 0.225], ["Gd", "4e", 0.3485, 0.1439, 0.9701], ["Ti", "4e", 0.2981, 0.6035, 0.971], ["O", "4e", 0.1032, 0.1201, 0.9138], ["O", "4e", 0.1064, 0.6455, 0.9559], ["O", "4e", 0.2819, 0.0707, 0.2704], ["O", "4e", 0.3543, 0.07, 0.6521], ["O", "4e", 0.4064, 0.6819, 0.4821]]}}, "notes_on_the_results": {"notes": ["Through its 7 O, Gd1 shares edges with 8 Gd and 1 Ti, and corners with 1 Gd and 2 Ti. Through its 7 O, Gd2 shares edges with 5 Gd and 1 Ti, and corners with 1 Gd and 4 Ti. Through its 4 O, Ti shares edges with 2 Gd, and corners with 6 Gd.", "The crystal lies 48 meV per atom above another structure of this formula, one from the Materials Project in space group Pnma. That structure has a formation energy of −3.664 eV per atom and 13.9 Å³ per atom, and is listed with 32 atoms in its primitive cell. On its own mesh of k-points, that structure's gap is 3.8 eV in r²SCAN (a full calculation may find another magnetic order, and a gap that differs by about 1 eV).", "The magnetic order is undecided, since the lowest states are too close to rank with confidence.", "The band gap is indirect, from the zone-boundary point k = (0.5, 0.5, 0) to Γ. The least direct gap lies at Γ. Here k is in the reciprocal axes of the conventional cell."]}, "run_times": {"relaxation_and_ground_state": ["The learned potential PET-OMat, first guess at the structure, which DFT may not use (32 atoms): 11 s on 4 vCPUs (AMD EPYC).", "r²SCAN single point, 56 runs (spin-polarised): from 13 s (32 atoms, 24 k-points, light settings) to 1.8 min (32 atoms, 90 k-points) on 16 vCPUs (AMD EPYC), summing to 25 min.", "r²SCAN relaxation (32 atoms, 24 k-points, spin-polarised, 6 steps): 27 s on 16 vCPUs (AMD EPYC).", "r²SCAN single point with band energies, 2 runs (32 atoms, 90 k-points, spin-polarised): 79 s (bands at 20 k-points) and 2.2 min (bands at 70 k-points) on 16 vCPUs (AMD EPYC).", "Together these used 7.7 vCPU-hours."]}}